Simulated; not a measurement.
{"formula": "Sr3La2UN6", "space_group": "C2/m", "property": "refractive index and optical absorption", "method": {"name": "r²SCAN by independent particles, moved to HSE06's gap, without excitons, local fields, phonons or spin–orbit coupling", "program": "dft", "known_error": "In our tests on 54 crystals with direct gaps over 1.2 eV, it missed the refractive index measured below the gap by 3% on average, while Abbe numbers were about a quarter too high, and absorption near the edge was often only half the measured."}, "notes": ["The onsets share the error of HSE06's gap. In our three tests on gaps that end in an empty f level, HSE06 without spin–orbit coupling lay 0 to 1.1 eV above the measured optical gap.", "Coordinates of k are in the reciprocal axes of the conventional cell.", "The remaining notes are on the crystal's structure and ground state.", "In our tests against measurement, r²SCAN bound U₂N₃ too strongly, by 0.12 to 0.15 eV per atom, though it had UN's formation energy right.", "The gap in r²SCAN is typically 20 to 30% too narrow, by our tests.", "With spin–orbit coupling a gap in r²SCAN is usually too narrow, so it needn't be nearer the real one than the gap without."], "caution": "Some of these results are doubtful; see the notes after them.", "values": {"refractive_index_at_long_wavelengths": 2.57, "electronic_permittivity": 6.61, "refractive_index_at_589_nm": 2.88, "refractive_index_at_589_nm_by_polarisation": {"perpendicular to the ab plane": 2.76, "along a": 2.93, "along b": 2.94}, "birefringence_at_long_wavelengths": 0.113, "birefringence_at_589_nm": 0.177, "abbe_number": null, "onset_of_direct_absorption_at_1_per_μm_eV": 2.35, "onset_above_band_gap_eV": 0.32, "onset_of_direct_absorption_at_10_per_μm_eV": 2.62, "direct_absorption_at_589_nm_per_μm": 0, "efficiency_of_an_ideal_solar_cell_0.5_μm_thick_by_direct_absorption_percent": 13.9}, "structure": {"cell": {"a": 6.389, "b": 11.073, "c": 6.379, "beta": 109.59}, "sites": [["Sr", "2a", 0, 0, 0], ["Sr", "4g", 0, 0.3379, 0], ["La", "4h", 0, 0.167, 0.5], ["U", "2d", 0, 0.5, 0.5], ["N", "4i", 0.2754, 0, 0.7066], ["N", "8j", 0.216, 0.3537, 0.7096]], "relaxed_in": "r²SCAN", "starting_structure": "a calculated one from the Alexandria database"}, "ground_state": {"method": "r²SCAN", "program": "dft", "energy_above_hull_meV_per_atom": 0, "magnetic_order": "none"}, "notes_on_the_results": {"notes": ["Every transition is moved up by 0.72 eV, which makes the least direct gap 2.14 eV, as in HSE06. The band gap in HSE06 is 2.03 eV, and without phonons nothing is absorbed between the two.", "The transition across r²SCAN's least direct gap, at the zone-boundary point k = (0, 1, 0), is weak: its Kane energy 2|p|²/m is 0.05 eV, as a mean over polarisations. No transition at that point up to 3.0 eV higher has a mean Kane energy of 1 eV.", "The polarisations' onsets lie close together: their spread, from where one reaches 1 per μm to where all do, is 0.05 eV.", "Up to 9 eV, the mean ε₂, smoothed by 0.1 eV, has peaks of 5.1 at 3.1 eV, 5.5 at 3.7 eV and 6.5 at 5.4 eV.", "The mean index rises by 0.4373 from 656 to 486 nm, for an Abbe number of 4.3, which doesn't count, since the crystal absorbs at or near those wavelengths.", "Sunlight (AM1.5G) offers 13.9 mA/cm² above the band gap of 2.03 eV, of which a film 500 nm thick on a mirror, with no reflection at its front, absorbs 8.8 by direct transitions. With only the radiative loss of a perfect absorber with that gap, a film's efficiency would be 13.9%.", "With an empty 5f shell, the real absorption can begin far under HSE06's gap. UO₃'s begins about 1 eV under it (Wei et al., Chem. Sci. 16, 6744, 2025), and uranyl salts absorb from 2.5 eV (Skrodzki et al., Sci. Rep. 8, 11629, 2018), though our HSE06 gives UO₂F₂ a gap of 5.0 eV. If p, d or f levels of uranium form a band edge, spin–orbit coupling mixes them, which can brighten a weak or forbidden transition, though not one that parity forbids. r²SCAN misplaces the f levels of La and uranium, so the transitions from or to them are unreliable.", "Spin–orbit coupling, which is left out, narrows the least direct gap by 0.16 eV, and may move the onsets by as much. The absorption at 589 nm could then be much stronger."]}, "run_times": {"this_property": ["HSE06 single point with band energies (12 atoms, 80 k-points, bands at 7 k-points): 1.9 min on 16 vCPUs (AMD EPYC).", "r²SCAN single point with independent-particle optics (12 atoms, 100 k-points, 142 bands, k·p interpolation between the k-points): 2.1 min on 4 vCPUs (Intel Xeon).", "r²SCAN single point with independent-particle optics (12 atoms, 100 k-points, 1 k-point for the optics, 68 empty bands): 41 s on 4 vCPUs (Intel Xeon).", "Together these used 41 vCPU-minutes."]}}